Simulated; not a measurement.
{"formula": "La2GaAlO6", "space_group": "C2/m", "property": "Seebeck coefficient against doping and temperature", "of": {"carriers": "holes"}, "method": {"name": "Boltzmann equation at a constant relaxation time, on r²SCAN's bands with spin–orbit coupling", "program": "The DFT code and BoltzTraP2 26.3.1", "known_error": "In our only tests with gaps over 1 eV in r²SCAN, on three oxides and TiCoSb, whose gaps reach 2.2 eV, it fell short of all 14 measured coefficients, typically by a third."}, "notes": ["BoltzTraP2 interpolated the bands from 431 k-points that symmetry leaves distinct, and misses further points near the edges by about 2 meV.", "Each mass is that of one parabolic band with as many holes and the same conductivity or Seebeck coefficient.", "The values without an axis are for grains of all orientations side by side. In so low a symmetry the axes are the conductivity's principal ones, which are found anew at each doping and temperature.", "While one sign of carrier conducts, the coefficient depends on how the relaxation time changes with energy, and not on its length. The second set of values has scattering in proportion to the density of states, which in doped crystals missed measurements by more, nearly always falling short, and sometimes had the wrong sign.", "Doping only moves the Fermi level in the static crystal's bands, which is crude at 10²¹ per cm³. Phonon drag and polarons are left out, and whether the crystal can be so doped or so heated isn't calculated.", "The remaining notes are on the crystal's structure and ground state.", "The gap in r²SCAN is typically 20 to 30% too narrow, by our tests."], "caution": "Some of these results are doubtful; see the notes after them.", "structure": {"cell": {"a": 9.402, "b": 5.424, "c": 5.46, "beta": 125.44}, "sites": [["La", "4i", 0.2499, 0, 0.747], ["Ga", "2a", 0, 0, 0], ["Al", "2d", 0, 0.5, 0.5], ["O", "4i", 0.2546, 0, 0.1967], ["O", "8j", 0.0304, 0.2542, 0.2853]], "relaxed_in": "r²SCAN", "starting_structure": "a calculated one from the Alexandria database"}, "values": {"net_doping_per_cm3": [1e+18, 1e+19, 1e+20, 1e+21], "seebeck_coefficient_microvolt_per_K": {"300 K": [727, 529, 336, 173], "600 K": [830, 632, 434, 241], "900 K": [872, 674, 475, 278]}, "seebeck_coefficient_with_scattering_by_density_of_states_microvolt_per_K": {"300 K": [607, 410, 221, 74], "600 K": [742, 544, 347, 167], "900 K": [814, 616, 418, 229]}, "seebeck_coefficient_by_axis_microvolt_per_K": {"best conducting": {"300 K": [745, 547, 351, 174], "600 K": [830, 632, 434, 239], "900 K": [870, 672, 473, 276]}, "second": {"300 K": [710, 513, 323, 170], "600 K": [827, 629, 432, 240], "900 K": [872, 674, 476, 280]}, "third": {"300 K": [711, 514, 324, 175], "600 K": [833, 635, 438, 247], "900 K": [875, 677, 479, 282]}}, "conductivity_over_relaxation_time_1e18_per_ohm_m_s": {"300 K": [0.017, 0.17, 1.6, 15], "600 K": [0.013, 0.13, 1.2, 12], "900 K": [0.01, 0.1, 1.0, 9.6]}, "conductivity_over_relaxation_time_by_axis_1e18_per_ohm_m_s": {"best conducting": {"300 K": [0.023, 0.23, 2.3, 23], "600 K": [0.018, 0.18, 1.8, 17], "900 K": [0.015, 0.15, 1.5, 14]}, "second": {"300 K": [0.015, 0.15, 1.5, 13], "600 K": [0.011, 0.11, 1.1, 10], "900 K": [0.0085, 0.085, 0.84, 8.1]}, "third": {"300 K": [0.012, 0.12, 1.1, 9.9], "600 K": [0.0086, 0.086, 0.85, 8.1], "900 K": [0.007, 0.07, 0.7, 6.7]}}, "fermi_level_below_the_valence_band_top_eV": {"300 K": [-0.14, -0.08, -0.02, 0.06], "600 K": [-0.36, -0.24, -0.12, 0.01], "900 K": [-0.6, -0.43, -0.25, -0.06]}, "conductivity_mass_in_electron_masses": {"300 K": [1.7, 1.7, 1.7, 1.8], "600 K": [2.2, 2.2, 2.3, 2.4], "900 K": [2.8, 2.8, 2.8, 2.9]}, "seebeck_mass_in_electron_masses": {"300 K": [6.1, 6.1, 6.3, 7.6], "600 K": [6.8, 6.8, 6.8, 6.8], "900 K": [6.2, 6.2, 6.2, 6.2]}, "highest_power_factor_over_relaxation_time_1e10_W_per_m_K2_s": {"300 K": 46, "600 K": 69, "900 K": 75}, "doping_at_that_power_factor_per_cm3": {"300 K": 1e+21, "600 K": 1e+21, "900 K": 1e+21}, "seebeck_coefficient_at_that_power_factor_microvolt_per_K": {"300 K": 173, "600 K": 241, "900 K": 278}, "gap_of_these_bands_eV": 4.39}, "ground_state": {"method": "r²SCAN", "program": "dft", "energy_above_hull_meV_per_atom": 4, "magnetic_order": "none"}, "notes_on_the_results": {"notes": ["The bands have a gap of 4.39 eV, against a gap of 4.39 eV without spin–orbit coupling. r²SCAN puts empty f bands too low and filled ones too high, so these results would be unreliable if the narrow f bands of La lay near a band edge, which this calculation doesn't tell.", "Within 0.3 eV of their top, the valence bands have maxima at the zone-boundary point k = (0.5, 0.5, −0.5) (2 valleys), at a point near k = (0.48, 0, −0.51) (2 valleys, 0.02 eV lower), at a point near k = (0.69, 0, 0) (2 valleys, 0.09 eV lower), at a point near k = (0.77, 0.18, −0.31) (2 valleys, 0.09 eV lower) and further off at other points. Here k is in the reciprocal axes of the conventional cell. Valleys with a barrier of under 15 meV between them count as one.", "The highest power factor is sought among the dopings of 10¹⁷ to 10²¹ per cm³ that give the coefficient the carriers' own sign, and leave the Fermi level within 0.5 eV of the gap. At 300, 600 and 900 K it is still rising at one of those limits.", "The remaining notes are on the crystal's structure and ground state.", "The crystal's relaxation began in space group P2_1/c with 20 atoms in the primitive cell, and ended within 0.03 Å of the higher symmetry of space group C2/m."]}, "run_times": {"this_property": ["r²SCAN+SOC single point with band energies, 3 runs (10 atoms, 72 k-points): from 15 s (bands at 68 k-points) to 35 s (bands at 303 k-points) on 16 vCPUs (Intel Xeon), summing to 69 s.", "BoltzTraP2, band interpolation and Boltzmann transport (10 atoms, 17 bands, 431 irreducible k-points): 16 s on 4 vCPUs (AMD EPYC).", "BoltzTraP2, band interpolation and search for valleys (10 atoms, 17 bands, 431 irreducible k-points): 6 s on 4 vCPUs (AMD EPYC).", "Together these used 20 vCPU-minutes."]}}